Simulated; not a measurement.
{"series": "recombinative desorption, as the site changes (reaction: Cl* + H* → HCl(g); crystal: Si; face: (001)-2×1; cover of the other sites: none; a guest atom: with one P atom just under the site)", "what_changes": "the site", "about": "These values are gathered from the members' own records, and the series may have further members that aren't given here. A pair of members is compared in the methods that have both. The methods disagree on it if two put it in opposite orders, each by more than any stated margin, and it's otherwise too close to tell if one is within that margin. Signs are counted likewise. A percentage is null where the mean size is within the margin. Agreement between methods doesn't show that they're right.", "quantities": [{"quantity": "the largest rise on the whole way from the reactants to the products, any desorption included, in eV", "methods_and_checks": ["Plane-wave PAW DFT on slabs in the DFT code, with no zero-point terms. A learned potential proposed the structures, r²SCAN+rVV10 converged them, and any other method is a single point on those. This sort of step missed our check against measurements. Against 6 measured barriers to the desorption of H₂ from Si, Ge and diamond, and of HCl and HBr from Ge, with zero-point terms added and the lowest of our mechanisms for each, r²SCAN+rVV10 was off by 0.33 eV on average (15% of their mean size), and too high in 4. On the same structures the error was 0.34 eV (15%) in HSE06-D3(BJ), 0.43 eV (19%) in rev-vdW-DF2, 0.49 eV (21%) in RPBE. Of 8 differences over 0.3 eV between those cases, r²SCAN+rVV10 had the right sign in 8, and was off by 0.63 eV (39%) on average. Most of the references rest on desorption peaks with an assumed prefactor, and are uncertain by about 15%. The largest misses, on diamond, are each for one mechanism. RPBE has no dispersion term, so can put a state that dispersion binds, as it does a large adsorbed molecule, far too high. The methods' agreement is therefore also counted without it."], "members": [{"member": "at neighbouring atoms of two dimers in one row (Si–Cl and Si–H)", "note": "No saddle was found. The program warned of one of its states in HSE06-D3(BJ).", "r²SCAN+rVV10": 2.93, "HSE06-D3(BJ)": 2.91, "rev-vdW-DF2": 2.63, "RPBE": 2.28}, {"member": "at the two atoms of one dimer (Si–Cl and Si–H)", "note": "No saddle was found. On a finer k-mesh, r²SCAN+rVV10 gives 2.93 eV. The program warned of one of its states in HSE06-D3(BJ).", "r²SCAN+rVV10": 2.98, "HSE06-D3(BJ)": 2.96, "rev-vdW-DF2": 2.66, "RPBE": 2.31}], "agreement": {"margin": 0.03, "all methods but RPBE": {"on_each_member's_sign": {"agree": 2, "disagree": 0}, "on_each_pair's_order": {"agree": 0, "disagree": 0, "too_close_to_tell": 1}}, "all methods": {"on_each_member's_sign": {"agree": 2, "disagree": 0}, "on_each_pair's_order": {"agree": 0, "disagree": 0, "too_close_to_tell": 1}}, "HSE06-D3(BJ) against r²SCAN+rVV10": {"on_each_member's_sign": {"agree": 2, "disagree": 0}, "on_each_pair's_order": {"agree": 1, "disagree": 0}, "mean_difference": -0.02, "mean_absolute_difference_as_percent_of_the_mean_size": 0.7, "mean_absolute_difference_in_changes_between_members_as_percent_of_their_mean_size": 0.0}, "rev-vdW-DF2 against r²SCAN+rVV10": {"on_each_member's_sign": {"agree": 2, "disagree": 0}, "on_each_pair's_order": {"agree": 0, "disagree": 0, "too_close_to_tell": 1}, "mean_difference": -0.31, "mean_absolute_difference_as_percent_of_the_mean_size": 10.5, "mean_absolute_difference_in_changes_between_members_as_percent_of_their_mean_size": 40.0}, "RPBE against r²SCAN+rVV10": {"on_each_member's_sign": {"agree": 2, "disagree": 0}, "on_each_pair's_order": {"agree": 0, "disagree": 0, "too_close_to_tell": 1}, "mean_difference": -0.66, "mean_absolute_difference_as_percent_of_the_mean_size": 22.3, "mean_absolute_difference_in_changes_between_members_as_percent_of_their_mean_size": 40.0}}}, {"quantity": "the reaction energy, in eV", "methods_and_checks": ["Plane-wave PAW DFT on slabs in the DFT code, with no zero-point terms. A learned potential proposed the structures, r²SCAN+rVV10 converged them, and any other method is a single point on those. This sort of step missed our check against measurements. Against 6 measured barriers to the desorption of H₂ from Si, Ge and diamond, and of HCl and HBr from Ge, with zero-point terms added and the lowest of our mechanisms for each, r²SCAN+rVV10 was off by 0.33 eV on average (15% of their mean size), and too high in 4. On the same structures the error was 0.34 eV (15%) in HSE06-D3(BJ), 0.43 eV (19%) in rev-vdW-DF2, 0.49 eV (21%) in RPBE. Of 8 differences over 0.3 eV between those cases, r²SCAN+rVV10 had the right sign in 8, and was off by 0.63 eV (39%) on average. Most of the references rest on desorption peaks with an assumed prefactor, and are uncertain by about 15%. The largest misses, on diamond, are each for one mechanism. RPBE has no dispersion term, so can put a state that dispersion binds, as it does a large adsorbed molecule, far too high. The methods' agreement is therefore also counted without it."], "members": [{"member": "at neighbouring atoms of two dimers in one row (Si–Cl and Si–H)", "note": "The program warned of one of its states in HSE06-D3(BJ).", "r²SCAN+rVV10": 2.93, "HSE06-D3(BJ)": 2.91, "rev-vdW-DF2": 2.63, "RPBE": 2.28}, {"member": "at the two atoms of one dimer (Si–Cl and Si–H)", "note": "On a finer k-mesh, r²SCAN+rVV10 gives 2.93 eV. The program warned of one of its states in HSE06-D3(BJ).", "r²SCAN+rVV10": 2.98, "HSE06-D3(BJ)": 2.96, "rev-vdW-DF2": 2.66, "RPBE": 2.31}], "agreement": {"margin": 0.03, "all methods but RPBE": {"on_each_member's_sign": {"agree": 2, "disagree": 0}, "on_each_pair's_order": {"agree": 0, "disagree": 0, "too_close_to_tell": 1}}, "all methods": {"on_each_member's_sign": {"agree": 2, "disagree": 0}, "on_each_pair's_order": {"agree": 0, "disagree": 0, "too_close_to_tell": 1}}, "HSE06-D3(BJ) against r²SCAN+rVV10": {"on_each_member's_sign": {"agree": 2, "disagree": 0}, "on_each_pair's_order": {"agree": 1, "disagree": 0}, "mean_difference": -0.02, "mean_absolute_difference_as_percent_of_the_mean_size": 0.7, "mean_absolute_difference_in_changes_between_members_as_percent_of_their_mean_size": 0.0}, "rev-vdW-DF2 against r²SCAN+rVV10": {"on_each_member's_sign": {"agree": 2, "disagree": 0}, "on_each_pair's_order": {"agree": 0, "disagree": 0, "too_close_to_tell": 1}, "mean_difference": -0.31, "mean_absolute_difference_as_percent_of_the_mean_size": 10.5, "mean_absolute_difference_in_changes_between_members_as_percent_of_their_mean_size": 40.0}, "RPBE against r²SCAN+rVV10": {"on_each_member's_sign": {"agree": 2, "disagree": 0}, "on_each_pair's_order": {"agree": 0, "disagree": 0, "too_close_to_tell": 1}, "mean_difference": -0.66, "mean_absolute_difference_as_percent_of_the_mean_size": 22.3, "mean_absolute_difference_in_changes_between_members_as_percent_of_their_mean_size": 40.0}}}]}